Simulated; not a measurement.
{"material": "amorphous SiO₂/largely crystalline HfO₂ with an oxide layer of La", "family": "dipole layers between amorphous silica and largely crystalline hafnia", "design": {"dopant": "La", "codopant": null, "share": 50}, "added_cations_1e14_per_cm2": {"La": 7.26}, "method": "Learned potentials made this structure. NEP89 quenched the two films, and PET-MAD relaxed them, and then, with every mass set to 25 u, melted the middle of the stack at 5000 K, held it at 3200 K for 4.5 ps, cooled it to 1400 K in 9 ps and then to 100 K, and relaxed it. r²SCAN at 500 eV (PAW, Γ point, dipole correction) then relaxed it for up to 12 steps, towards 0.12 eV/Å. Atoms tagged 0 stayed where the potentials put them, and those tagged 2 moved as one body. The undoped stacks' and crystalline oxides' values were calculated beforehand in the DFT code, with the same PAW files. A threshold shift is the vacuum step of a blank, which is the same stack with a layer of HfO₂, less this stack's.", "check_against_measurements": "This method missed its check: for six elements, differences between mean shifts were 0.32 V off, where 0.25 was allowed and predicting no change gives 0.44. That supports a large change's direction, and not its size. The other quantities are unchecked.", "limits": "There is no silicon channel, gate metal or fixed charge, and the layer was put at the interface by hand. The potentials have no explicit long-range electrostatics. PET-MAD's energies favour large dipoles more than r²SCAN's do, so it probably exaggerates differences between layers. The slab's free faces can set its gap. The melt's height is fixed by an assumed volume for each oxide, which the added thickness mostly repeats.", "note": "This is one small glass. Its step scatters from glass to glass by 0.6 to 1.2 V, depending on the layer, so only the mean of many is a prediction. A state's shares are as the DFT code divides it among the atoms, and another division would give other shares.", "zero_of_the_shifts": "The blank only adds HfO₂ to HfO₂, which should shift nothing, yet its vacuum step lies 0.26 ± 0.05 V from that of the stack with no layer, for an unknown cause. So the zero of these shifts is unsure by about that much, and those from the blank were mostly more negative than the measured ones.", "threshold_shift_of_all_cells_V": {"mean": -0.573, "standard_error": 0.06, "cells": 127, "mean_from_the_stack_with_no_layer": -0.309}, "r2SCAN": {"vacuum_step_hafnia_less_silica_eV": 0.514, "slab_gap_eV": 3.306, "highest_filled_state_shares": {"O": 0.95, "Si": 0.0, "Hf": 0.04, "La": 0.0}, "lowest_empty_state_shares": {"O": 0.65, "Si": 0.33, "Hf": 0.0, "La": 0.02}, "threshold_shift_V": -1.884, "largest_force_left_eV_per_angstrom": 0.16, "dopants": {"La": {"effective_coordination_number": 5.19, "oxygen_bond_angstrom": 2.413, "share_of_its_oxygens_on_Si": 0.39, "share_of_its_oxygens_on_Hf": 0.54}}, "Si_O_Si_bridges": 42, "oxygens_on_one_Si": 11, "O_O_bonds": 0}, "structure_from_the_learned_potentials": {"cell_angstrom": [10.5, 10.5, 29.0], "elements": "O O Si O O O O Si Si O O Si O O O Si O O Si Si Si O O Si O O O Si O O Si Si O O O O O Si Si O O O Si Si O O Si O O Si O O O O O O O O O Si O Si Si O O O O Si Si O O Si Hf O O O Hf Hf O O O Hf O Hf O Hf Hf O O Hf Hf O O O O Hf O O O O Hf Hf O Hf Hf O O O O O O O O O Hf Hf Hf Hf O O O O O Hf O O Hf O O O O Hf O O O Hf Hf O O O Hf O O O La La O La O O O O O O La La O La La O O O O La", "tags": "10001011101011000110110111110011001110110101000100010101111001010000100011221212111121222222212221121212211211221112122212211111111212221122122111111111111111111111", "positions_angstrom": [[10.458, 2.728, 14.815], [0.514, 7.755, 7.815], [7.578, 5.099, 5.854], [5.448, 2.96, 7.208], [0.069, 0.036, 12.37], [6.96, 9.418, 5.637], [8.312, 9.038, 9.217], [1.473, 2.418, 14.322], [2.84, 0.406, 9.42], [1.35, 4.02, 5.269], [3.415, 8.909, 13.023], [0.034, 3.964, 6.254], [1.532, 1.04, 10.23], [5.547, 4.716, 11.921], [3.249, 5.728, 5.5], [6.077, 6.374, 8.107], [7.47, 6.648, 5.28], [9.643, 6.467, 9.331], [0.594, 1.396, 11.537], [3.808, 7.034, 6.264], [8.112, 2.243, 11.158], [9.775, 2.243, 11.073], [5.039, 7.69, 5.435], [9.821, 9.098, 12.364], [2.542, 5.568, 11.992], [5.734, 8.933, 11.637], [7.654, 0.888, 10.364], [5.91, 4.428, 10.39], [6.71, 7.757, 7.541], [0.316, 5.029, 7.445], [7.996, 0.134, 8.977], [4.096, 8.994, 11.582], [4.504, 6.445, 7.638], [2.979, 3.756, 7.341], [2.702, 3.386, 14.742], [3.742, 10.25, 10.605], [1.477, 2.13, 12.69], [4.164, 3.02, 8.165], [8.953, 7.767, 10.036], [10.486, 8.127, 13.481], [4.05, 3.232, 5.017], [1.862, 6.053, 9.401], [5.555, 2.891, 5.602], [10.389, 6.533, 14.168], [9.461, 0.794, 8.448], [3.743, 1.508, 8.573], [9.966, 0.881, 6.918], [6.546, 7.243, 13.514], [0.534, 10.145, 6.606], [2.902, 4.169, 5.75], [2.411, 9.718, 8.345], [6.11, 5.896, 9.643], [6.595, 4.036, 5.089], [7.343, 3.547, 10.439], [0.008, 2.388, 6.642], [8.203, 9.26, 12.69], [7.825, 7.274, 11.124], [4.041, 6.177, 15.951], [3.56, 7.706, 10.626], [0.559, 6.25, 8.456], [9.084, 4.483, 5.688], [6.992, 8.123, 12.271], [1.488, 8.949, 7.259], [4.675, 3.745, 9.544], [8.576, 0.774, 6.108], [6.12, 1.372, 5.426], [6.996, 5.216, 7.389], [7.029, 0.372, 6.363], [2.661, 6.419, 10.73], [2.605, 8.134, 6.374], [6.599, 0.377, 7.987], [6.583, 7.89, 5.916], [1.675, 2.127, 18.83], [8.269, 9.068, 20.329], [6.566, 5.57, 23.975], [1.647, 0.322, 22.169], [4.239, 3.858, 19.849], [2.758, 9.069, 22.451], [0.269, 3.118, 17.675], [9.424, 3.82, 21.971], [0.702, 8.268, 16.96], [9.456, 3.927, 19.731], [6.166, 4.595, 14.885], [10.054, 1.603, 16.458], [4.124, 2.072, 23.939], [1.965, 9.222, 18.347], [0.172, 0.318, 23.556], [4.177, 0.323, 21.975], [9.373, 2.072, 23.93], [2.761, 2.072, 22.46], [8.008, 5.569, 22.447], [9.371, 5.574, 23.926], [6.568, 9.065, 23.976], [0.213, 2.14, 20.154], [1.315, 2.07, 23.983], [5.423, 0.316, 23.56], [4.175, 3.819, 21.976], [9.789, 5.547, 13.096], [2.951, 3.64, 18.241], [6.894, 3.817, 22.168], [4.353, 7.21, 19.74], [5.421, 7.317, 23.553], [7.305, 9.088, 16.329], [5.422, 3.818, 23.561], [8.01, 2.069, 22.453], [8.035, 3.813, 18.358], [0.14, 5.594, 19.165], [1.644, 3.82, 22.17], [5.521, 2.155, 19.908], [8.547, 7.64, 18.184], [9.422, 7.318, 21.964], [6.894, 0.318, 22.166], [8.382, 5.602, 20.382], [5.614, 3.014, 17.399], [7.067, 1.976, 18.465], [0.169, 3.82, 23.559], [6.961, 9.085, 18.625], [2.758, 5.571, 22.453], [1.314, 5.572, 23.977], [9.426, 0.323, 21.968], [5.767, 0.253, 18.165], [4.172, 7.317, 21.969], [6.567, 2.066, 23.979], [4.47, 0.33, 19.897], [2.999, 2.094, 20.409], [8.228, 2.006, 20.252], [9.68, 0.26, 19.868], [0.551, 0.496, 18.071], [8.111, 1.897, 16.378], [3.174, 9.39, 16.5], [8.383, 0.224, 18.35], [0.169, 7.319, 23.551], [0.302, 8.952, 19.677], [1.641, 7.32, 22.159], [4.124, 9.068, 23.926], [8.008, 9.068, 22.445], [9.23, 8.437, 16.435], [5.656, 7.626, 17.971], [6.892, 7.319, 22.158], [1.316, 9.066, 23.976], [9.619, 7.211, 19.86], [9.373, 9.07, 23.921], [4.122, 5.572, 23.931], [3.117, 5.55, 20.396], [7.487, 0.625, 14.549], [5.12, 8.339, 15.738], [3.006, 9.206, 20.212], [3.992, 5.141, 13.926], [9.232, 6.793, 15.331], [1.799, 1.093, 15.266], [3.066, 0.603, 18.383], [10.142, 8.443, 10.928], [7.7, 2.272, 12.71], [9.755, 10.214, 15.492], [6.394, 5.173, 17.175], [1.74, 9.307, 14.781], [1.339, 6.357, 14.843], [7.609, 4.808, 13.255], [1.873, 5.677, 17.174], [5.361, 0.241, 14.992], [5.529, 9.028, 20.088], [2.854, 7.362, 18.411], [5.384, 5.416, 19.315], [4.131, 1.52, 16.354]]}, "structure_after_r2SCAN": {"cell_angstrom": [10.5, 10.5, 29.0], "elements": "O O Si O O O O Si Si O O Si O O O Si O O Si Si Si O O Si O O O Si O O Si Si O O O O O Si Si O O O Si Si O O Si O O Si O O O O O O O O O Si O Si Si O O O O Si Si O O Si Hf O O O Hf Hf O O O Hf O Hf O Hf Hf O O Hf Hf O O O O Hf O O O O Hf Hf O Hf Hf O O O O O O O O O Hf Hf Hf Hf O O O O O Hf O O Hf O O O O Hf O O O Hf Hf O O O Hf O O O La La O La O O O O O O La La O La La O O O O La", "tags": "10001011101011000110110111110011001110110101000100010101111001010000100011221212111121222222212221121212211211221112122212211111111212221122122111111111111111111111", "positions_angstrom": [[10.581, 3.415, 14.409], [0.514, 7.755, 7.815], [7.578, 5.099, 5.854], [5.448, 2.96, 7.208], [0.02, 0.282, 12.116], [6.96, 9.418, 5.637], [8.341, 9.029, 9.161], [1.588, 2.978, 13.978], [2.83, 0.429, 9.377], [1.35, 4.02, 5.269], [3.65, 8.944, 12.947], [0.034, 3.964, 6.254], [1.526, 1.143, 10.049], [5.926, 4.669, 11.864], [3.249, 5.728, 5.5], [6.077, 6.374, 8.107], [7.47, 6.648, 5.28], [9.674, 6.457, 9.342], [0.609, 1.617, 11.307], [3.808, 7.034, 6.264], [8.213, 2.383, 10.872], [9.858, 2.476, 10.725], [5.039, 7.69, 5.435], [9.836, 9.319, 12.212], [2.943, 5.399, 11.696], [5.817, 8.995, 11.337], [7.733, 0.906, 10.339], [6.02, 4.42, 10.3], [6.71, 7.757, 7.541], [0.316, 5.029, 7.445], [8.008, 0.118, 8.963], [4.188, 9.041, 11.45], [4.504, 6.445, 7.638], [2.979, 3.756, 7.341], [2.936, 3.819, 14.249], [3.695, 10.327, 10.598], [1.518, 2.347, 12.429], [4.164, 3.02, 8.165], [9.014, 7.786, 10.015], [10.511, 8.525, 13.469], [4.05, 3.232, 5.017], [1.917, 6.077, 9.292], [5.555, 2.891, 5.602], [10.596, 6.805, 13.9], [9.461, 0.794, 8.448], [3.743, 1.508, 8.573], [9.966, 0.881, 6.918], [6.495, 7.465, 13.389], [0.534, 10.145, 6.606], [2.902, 4.169, 5.75], [2.411, 9.718, 8.345], [6.101, 5.942, 9.637], [6.595, 4.036, 5.089], [7.399, 3.53, 10.022], [0.008, 2.388, 6.642], [8.216, 9.401, 12.492], [7.876, 7.3, 11.07], [4.401, 6.641, 15.642], [3.583, 7.776, 10.519], [0.559, 6.25, 8.456], [9.084, 4.483, 5.688], [7.031, 8.237, 12.116], [1.488, 8.949, 7.259], [4.703, 3.779, 9.516], [8.576, 0.774, 6.108], [6.12, 1.372, 5.426], [6.996, 5.216, 7.389], [7.029, 0.372, 6.363], [2.833, 6.39, 10.549], [2.605, 8.134, 6.374], [6.599, 0.377, 7.987], [6.583, 7.89, 5.916], [1.961, 2.691, 18.34], [8.598, 9.695, 19.736], [6.925, 6.173, 23.4], [2.006, 0.925, 21.594], [4.629, 4.4, 19.207], [3.117, 9.672, 21.876], [0.369, 3.657, 17.333], [9.783, 4.423, 21.396], [0.918, 8.833, 16.42], [9.801, 4.484, 19.165], [6.414, 4.814, 14.684], [10.209, 2.134, 16.07], [4.483, 2.675, 23.365], [2.25, 9.811, 17.857], [0.531, 0.922, 22.982], [4.536, 0.926, 21.4], [9.732, 2.675, 23.356], [3.12, 2.675, 21.885], [8.367, 6.172, 21.873], [9.73, 6.178, 23.352], [6.927, 9.668, 23.401], [0.586, 2.684, 19.726], [1.674, 2.673, 23.408], [5.782, 0.919, 22.985], [4.534, 4.422, 21.401], [10.022, 5.981, 12.683], [3.157, 4.202, 17.667], [7.252, 4.42, 21.594], [4.679, 7.794, 19.227], [5.78, 7.92, 22.979], [7.555, 9.526, 15.761], [5.781, 4.421, 22.986], [8.369, 2.672, 21.878], [8.309, 4.422, 17.841], [0.48, 6.211, 18.618], [2.003, 4.423, 21.595], [5.907, 2.67, 19.528], [8.836, 8.227, 17.632], [9.781, 7.922, 21.389], [7.253, 0.921, 21.591], [8.729, 6.195, 19.8], [5.721, 3.77, 17.289], [7.338, 2.626, 18.015], [0.528, 4.423, 22.984], [7.278, 9.715, 18.067], [3.117, 6.174, 21.879], [1.673, 6.175, 23.402], [9.785, 0.926, 21.394], [6.086, 0.893, 17.589], [4.531, 7.92, 21.395], [6.926, 2.669, 23.405], [4.8, 0.923, 19.353], [3.364, 2.71, 19.826], [8.6, 2.621, 19.678], [10.002, 0.844, 19.32], [0.841, 1.062, 17.604], [8.258, 2.532, 15.812], [3.304, 9.995, 15.975], [8.722, 0.901, 17.752], [0.528, 7.922, 22.976], [0.623, 9.52, 19.156], [2.0, 7.923, 21.584], [4.483, 9.671, 23.351], [8.367, 9.672, 21.871], [9.482, 8.826, 15.841], [5.98, 8.216, 17.5], [7.251, 7.922, 21.583], [1.675, 9.67, 23.401], [9.934, 7.79, 19.309], [9.732, 9.673, 23.346], [4.482, 6.175, 23.356], [3.445, 6.124, 19.768], [7.633, 0.963, 14.25], [5.208, 8.858, 15.334], [3.335, 9.812, 19.671], [4.419, 5.583, 13.647], [9.425, 6.924, 15.075], [1.8, 1.756, 15.08], [3.369, 1.192, 17.848], [10.202, 8.526, 10.858], [7.916, 2.533, 12.432], [9.926, 10.758, 15.071], [6.754, 5.886, 16.801], [1.847, 9.99, 14.37], [1.568, 6.639, 14.475], [8.062, 4.801, 13.264], [2.174, 6.224, 16.809], [5.447, 0.803, 14.556], [5.882, 9.666, 19.54], [3.201, 8.014, 17.857], [5.773, 6.052, 18.915], [4.382, 2.228, 15.891]]}, "run_times": ["melt and quench of 2 cells with the learned potential PET-MAD, 64 runs (164 atoms): 2,375 to 5,383 s each on 4 vCPUs (AMD EPYC, Intel Xeon).", "r²SCAN relaxation, 128 runs (164 atoms): 133 to 978 s each on 16 vCPUs (AMD EPYC, Intel Xeon).", "HSE06 single point, 4 runs (164 atoms): 462 to 799 s each on 16 vCPUs (AMD EPYC, Intel Xeon)."]}